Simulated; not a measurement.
{"formula": "TiSi2O6", "space_group": "C2/c", "property": "Seebeck coefficient against doping and temperature", "of": {"carriers": "electrons"}, "method": {"name": "Boltzmann equation at a constant relaxation time, on r²SCAN's bands with spin–orbit coupling", "program": "The DFT code and BoltzTraP2 26.3.1"}, "notes": ["BoltzTraP2 interpolated the bands from 118 k-points that symmetry leaves distinct, and misses further points near the edges by about 4 meV.", "Each mass is that of one parabolic band with as many electrons and the same conductivity or Seebeck coefficient.", "The values without an axis are for grains of all orientations side by side. In so low a symmetry the axes are the conductivity's principal ones, which are found anew at each doping and temperature.", "While one sign of carrier conducts, the coefficient depends on how the relaxation time changes with energy, and not on its length. The second set of values has scattering in proportion to the density of states, which in doped crystals missed measurements by more, nearly always falling short, and sometimes had the wrong sign.", "Doping only moves the Fermi level in the static crystal's bands, which is crude at 10²¹ per cm³. Phonon drag and polarons are left out, and whether the crystal can be so doped or so heated isn't calculated.", "The remaining notes are on the crystal's structure and ground state.", "In a wide-gap oxide of Ti, V, Nb, Ta, Mo or W, the gap in r²SCAN is typically 0 to 15% below the measured edge of absorption, by our tests."], "caution": "Some of these results are doubtful; see the notes after them.", "values": {"net_doping_per_cm3": [1e+18, 1e+19, 1e+20, 1e+21], "seebeck_coefficient_microvolt_per_K": {"300 K": [-785, -586, -387, -184], "600 K": [-825, -626, -428, -228], "900 K": [-859, -661, -462, -264]}, "seebeck_coefficient_with_scattering_by_density_of_states_microvolt_per_K": {"300 K": [-778, -580, -381, -180], "600 K": [-814, -616, -417, -216], "900 K": [-846, -648, -449, -250]}, "seebeck_coefficient_by_axis_microvolt_per_K": {"best conducting": {"300 K": [-772, -573, -374, -171], "600 K": [-814, -615, -417, -216], "900 K": [-850, -651, -453, -254]}, "second": {"300 K": [-803, -605, -406, -202], "600 K": [-833, -634, -436, -235], "900 K": [-861, -663, -464, -265]}, "third": {"300 K": [-787, -589, -390, -188], "600 K": [-852, -654, -456, -259], "900 K": [-901, -703, -505, -308]}}, "conductivity_over_relaxation_time_1e18_per_ohm_m_s": {"300 K": [0.0024, 0.024, 0.24, 2.2], "600 K": [0.0015, 0.015, 0.15, 1.4], "900 K": [0.001, 0.01, 0.1, 0.95]}, "conductivity_over_relaxation_time_by_axis_1e18_per_ohm_m_s": {"best conducting": {"300 K": [0.004, 0.04, 0.4, 3.6], "600 K": [0.0023, 0.023, 0.22, 2.1], "900 K": [0.0015, 0.015, 0.14, 1.4]}, "second": {"300 K": [0.0027, 0.027, 0.27, 2.7], "600 K": [0.0019, 0.019, 0.19, 1.8], "900 K": [0.0013, 0.013, 0.13, 1.2]}, "third": {"300 K": [0.00049, 0.0049, 0.048, 0.46], "600 K": [0.00034, 0.0034, 0.033, 0.32], "900 K": [0.00027, 0.0027, 0.027, 0.26]}}, "fermi_level_above_the_conduction_band_bottom_eV": {"300 K": [-0.19, -0.13, -0.07, 0.0], "600 K": [-0.42, -0.31, -0.19, -0.06], "900 K": [-0.68, -0.5, -0.32, -0.14]}, "conductivity_mass_in_electron_masses": {"300 K": [12, 12, 12, 13], "600 K": [19, 19, 19, 20], "900 K": [28, 28, 28, 30]}, "seebeck_mass_in_electron_masses": {"300 K": [9.5, 9.5, 9.4, 8.4], "600 K": [6.5, 6.5, 6.5, 6.1], "900 K": [5.7, 5.7, 5.6, 5.5]}, "highest_power_factor_over_relaxation_time_1e10_W_per_m_K2_s": {"300 K": 7.7, "600 K": 7.2, "900 K": 6.6}, "doping_at_that_power_factor_per_cm3": {"300 K": 9e+20, "600 K": 1e+21, "900 K": 1e+21}, "seebeck_coefficient_at_that_power_factor_microvolt_per_K": {"300 K": -195, "600 K": -228, "900 K": -264}, "gap_of_these_bands_eV": 3.88}, "structure": {"cell": {"a": 9.615, "b": 8.729, "c": 5.312, "beta": 109.93}, "sites": [["Ti", "4e", 0, 0.1083, 0.25], ["Si", "8f", 0.2017, 0.4164, 0.2499], ["O", "8f", 0.1166, 0.0697, 0.6332], ["O", "8f", 0.1397, 0.2422, 0.2226], ["O", "8f", 0.1419, 0.4931, 0.9574]], "relaxed_in": "r²SCAN", "starting_structure": "a calculated one from the Materials Project"}, "ground_state": {"method": "r²SCAN", "program": "dft", "energy_above_hull_meV_per_atom": 24, "magnetic_order": "none"}, "notes_on_the_results": {"notes": ["The electrons are so heavy that they may hop rather than move in bands, which the calculation assumes.", "The bands have a gap of 3.88 eV, against a gap of 3.88 eV without spin–orbit coupling.", "Within 0.3 eV of their bottom, the conduction bands have minima at the zone-boundary point k = (0.5, 0.5, 0) (one valley), at the zone-boundary point k = (0.5, 0.5, 0) (one valley, 0.14 eV higher), at the zone-boundary point k = (1, 0, −0.5) (one valley, 0.14 eV higher), at the zone-boundary point k = (0.5, 0.5, 0) (one valley, 0.19 eV higher) and further off at other points. Here k is in the reciprocal axes of the conventional cell. Valleys with a barrier of under 15 meV between them count as one.", "The highest power factor is sought among the dopings of 10¹⁷ to 10²¹ per cm³ that give the coefficient the carriers' own sign, and leave the Fermi level within 0.5 eV of the gap. At 600 and 900 K it is still rising at one of those limits."], "on_the_method": {"known_error": "In our only tests with gaps over 1 eV in r²SCAN, on three oxides and TiCoSb, whose gaps reach 2.2 eV, it fell short of all 14 measured coefficients, typically by a third."}}, "run_times": {"this_property": ["r²SCAN+SOC single point with band energies, 2 runs (18 atoms, 48 k-points): 19 s (bands at 54 k-points) and 25 s (bands at 104 k-points) on 16 vCPUs (AMD EPYC).", "BoltzTraP2, band interpolation and Boltzmann transport (18 atoms, 17 bands, 118 irreducible k-points): 6 s on 4 vCPUs (AMD EPYC).", "BoltzTraP2, band interpolation and search for valleys (18 atoms, 17 bands, 118 irreducible k-points): 3 s on 4 vCPUs (AMD EPYC).", "Together these used 12 vCPU-minutes."]}}